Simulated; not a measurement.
{"series": "Capture at the levels of Co_Al in rhombohedral LaAlO₃", "what_changes": "the charge", "about": "These values are gathered from the members' own records, and the series may have further members that aren't given here. A pair of members is compared in the methods that have both. The methods disagree on it if two put it in opposite orders, each by more than any stated margin, and it's otherwise too close to tell if one is within that margin. Signs are counted likewise. A percentage is null where the mean size is within the margin. Agreement between methods doesn't show that they're right.", "quantities": [{"quantity": "the level above the valence band, in eV", "methods_and_checks": ["DFT, in supercells of 120 to 224 sites, with the screened hybrid HSE06, r²SCAN with 1/ε∞ of exact exchange (DD-r²SCAN), the middle-range hybrid HISS and plain r²SCAN. Each has its own band edges and its own curves, along the line between the two charges' minima. A small v is a vacancy. HSE06's levels passed their lab check, missing 55 measured ones, mostly in Si, Ge and GaN, by 0.13 eV on average (10% of the gap), while HISS's and r²SCAN's failed it. HSE06's differences within a host missed by 0.14 eV, nearly their own mean size, its only three in oxides were about 0.4 eV too shallow, and no gate oxide or silicon nitride was checked."], "members": [{"member": "(+1/0)", "note": "Its own record has further notes.", "HSE06": 0.96, "DD-r²SCAN": 1.29, "HISS": 1.12, "r²SCAN": 0.68}, {"member": "(-1/-2)", "note": "Its own record has further notes.", "HSE06": 5.18, "DD-r²SCAN": 5.83, "HISS": 5.9, "r²SCAN": 3.96}], "agreement": {"margin": 0.03, "all methods": {"on_each_member's_sign": {"agree": 2, "disagree": 0}, "on_each_pair's_order": {"agree": 1, "disagree": 0}}, "DD-r²SCAN against HSE06": {"on_each_member's_sign": {"agree": 2, "disagree": 0}, "on_each_pair's_order": {"agree": 1, "disagree": 0}, "mean_difference": 0.49, "mean_absolute_difference_as_percent_of_the_mean_size": 16.0, "mean_absolute_difference_in_changes_between_members_as_percent_of_their_mean_size": 7.6}, "HISS against HSE06": {"on_each_member's_sign": {"agree": 2, "disagree": 0}, "on_each_pair's_order": {"agree": 1, "disagree": 0}, "mean_difference": 0.44, "mean_absolute_difference_as_percent_of_the_mean_size": 14.3, "mean_absolute_difference_in_changes_between_members_as_percent_of_their_mean_size": 13.3}, "r²SCAN against HSE06": {"on_each_member's_sign": {"agree": 2, "disagree": 0}, "on_each_pair's_order": {"agree": 1, "disagree": 0}, "mean_difference": -0.75, "mean_absolute_difference_as_percent_of_the_mean_size": 24.4, "mean_absolute_difference_in_changes_between_members_as_percent_of_their_mean_size": 22.3}}}, {"quantity": "the mean of the two charges' relaxation energies, in eV", "methods_and_checks": ["DFT, in supercells of 120 to 224 sites, with the screened hybrid HSE06, r²SCAN with 1/ε∞ of exact exchange (DD-r²SCAN), the middle-range hybrid HISS and plain r²SCAN. Each has its own band edges and its own curves, along the line between the two charges' minima. A small v is a vacancy. These missed their lab check: 20 in HSE06, mostly in GaN, were too large by 0.17 eV on average (53% of their mean), as an offset and not a factor, though changes within a host were good to 28%."], "members": [{"member": "(+1/0)", "note": "Its own record has further notes.", "HSE06": 0.8, "DD-r²SCAN": 0.82, "HISS": 0.88, "r²SCAN": 0.7}, {"member": "(-1/-2)", "note": "Its own record has further notes.", "HSE06": 0.95, "DD-r²SCAN": 0.98, "HISS": 1.03, "r²SCAN": 0.78}], "agreement": {"margin": 0.03, "all methods": {"on_each_member's_sign": {"agree": 2, "disagree": 0}, "on_each_pair's_order": {"agree": 1, "disagree": 0}}, "DD-r²SCAN against HSE06": {"on_each_member's_sign": {"agree": 2, "disagree": 0}, "on_each_pair's_order": {"agree": 1, "disagree": 0}, "mean_difference": 0.025, "mean_absolute_difference_as_percent_of_the_mean_size": 2.9, "mean_absolute_difference_in_changes_between_members_as_percent_of_their_mean_size": 6.7}, "HISS against HSE06": {"on_each_member's_sign": {"agree": 2, "disagree": 0}, "on_each_pair's_order": {"agree": 1, "disagree": 0}, "mean_difference": 0.08, "mean_absolute_difference_as_percent_of_the_mean_size": 9.1, "mean_absolute_difference_in_changes_between_members_as_percent_of_their_mean_size": 0.0}, "r²SCAN against HSE06": {"on_each_member's_sign": {"agree": 2, "disagree": 0}, "on_each_pair's_order": {"agree": 1, "disagree": 0}, "mean_difference": -0.135, "mean_absolute_difference_as_percent_of_the_mean_size": 15.4, "mean_absolute_difference_in_changes_between_members_as_percent_of_their_mean_size": 46.7}}}]}